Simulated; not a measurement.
{"formula": "Hf3ZrZn2", "space_group": "P4/mmm", "property": "electric field gradients and quadrupole couplings", "method": {"name": "r²SCAN", "program": "dft", "known_error": "In our tests on 74 crystals, 83 quadrupole couplings of various elements lay typically 10% from the measured ones, and within 25% four times in five, though small ones can be far off."}, "notes": ["The gradients are for atoms at rest. Vzz is the tensor's principal value of largest size. A coupling is the size of eQVzz/h, for the isotope's tabulated quadrupole moment Q (Stone, IAEA, INDC(NDS)-0833, 2021). A site's number counts its element's sites in the structure's order.", "Spin–orbit coupling is left out, which can move the gradients at and beside Hf. In our tests it moved some heavy elements' by next to nothing, and Bi's in Bi₂Se₃ by over half."], "caution": "Some of these results are doubtful; see the notes after them.", "structure": {"cell": {"a": 3.235, "c": 11.183}, "sites": [["Hf", "1a", 0, 0, 0], ["Hf", "2g", 0, 0, 0.3071], ["Zr", "1d", 0.5, 0.5, 0.5], ["Zn", "2h", 0.5, 0.5, 0.1518]], "relaxed_in": "r²SCAN", "starting_structure": "a calculated one from the Alexandria database"}, "values": {"sites": {"Hf1": {"Vzz_1e21_V_per_m2": 1.93, "asymmetry": 0.0, "isotope": "177Hf", "quadrupole_coupling_size_MHz": 157, "highest_NQR_line_MHz": 33.7}, "Hf2": {"Vzz_1e21_V_per_m2": 4.25, "asymmetry": 0.0, "isotope": "177Hf", "quadrupole_coupling_size_MHz": 347, "highest_NQR_line_MHz": 74.3}, "Zr": {"Vzz_1e21_V_per_m2": -1.32, "asymmetry": 0.0, "isotope": "91Zr", "quadrupole_coupling_size_MHz": 5.61, "highest_NQR_line_MHz": 1.68}, "Zn": {"Vzz_1e21_V_per_m2": -0.96, "asymmetry": 0.0, "Vzz_axis": "along c", "isotope": "67Zn", "quadrupole_coupling_size_MHz": 2.83, "highest_NQR_line_MHz": 0.848}}}, "ground_state": {"method": "r²SCAN", "program": "dft", "energy_above_hull_meV_per_atom": 59, "magnetic_order": "none"}, "notes_on_the_results": {"notes": ["At Hf1, Hf2 and Zr, a coarser mesh of k-points may change the gradient by up to a quarter, or by 0.04 × 10²¹ V/m² where it is small."]}, "run_times": {"this_property": ["r²SCAN single point with electric field gradients (6 atoms, 3,240 k-points): 18 s on 16 vCPUs (AMD EPYC).", "r²SCAN single point with electric field gradients (6 atoms, 1,568 k-points): 28 s on 4 vCPUs (AMD EPYC).", "Together these used 6.7 vCPU-minutes."]}}